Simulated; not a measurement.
{"formula": "YNiAl", "space_group": "P-62m", "property": "relaxed structure and ground state", "method": {"name": "RPBE", "program": "dft", "in_general": "The crystal is relaxed with density functional theory in a plane-wave PAW code, using RPBE, a GGA functional, with spin. DFT starts from a learned potential's guess (PET-MAD or PET-OMat) where that lies near the starting structure, and from the starting structure too where the guess goes far. A few collinear magnetic orders are tried wherever a moment survives, and the relaxation keeps the starting symmetry unless such an order lowers it. All this is at 0 K, for perfectly ordered crystals, without zero-point energy, spin–orbit coupling, a Hubbard U or long-range dispersion forces."}, "values": {"volume_Å3_per_atom": 18.8, "density_g_per_cm3": 5.14, "formation_energy_eV_per_atom": -0.593, "band_gap_eV": 0.0, "magnetic_order": "none"}, "structure": {"cell": {"a": 7.103, "c": 3.873}, "sites": [["Y", "3f", 0.4165, 0, 0], ["Ni", "1a", 0, 0, 0], ["Ni", "2d", "1/3", "2/3", 0.5], ["Al", "3g", 0.7641, 0, 0.5]], "relaxed_in": "RPBE", "starting_structure": "a calculated one from the Materials Project", "before_relaxation": {"space_group": "P-62m", "cell": {"a": 6.938, "c": 3.888}, "sites": [["Y", "3f", 0.417, 0, 0], ["Ni", "1a", 0, 0, 0], ["Ni", "2d", "1/3", "2/3", 0.5], ["Al", "3g", 0.7675, 0, 0.5]]}}, "notes_on_the_results": {"notes": ["Relaxed YNiAl: space group P-62m, 9 atoms in the primitive cell, 18.80 Å³ per atom, 5.14 g/cm³", "Neighbours: Y has 5 Ni (4 at 2.88 and 1 at 2.96 Å), 6 Al (2 at 3.14 and 4 at 3.22 Å) and 4 Y at 3.70 Å. Ni1 has 6 Al at 2.56 Å and 3 Y at 2.96 Å. Ni2 has 3 Al at 2.78 Å and 6 Y at 2.88 Å. Al has 4 Ni (2 at 2.56 and 2 at 2.78 Å), 2 Al at 2.90 Å and 6 Y (2 at 3.14 and 4 at 3.22 Å). The shortest Ni–Ni distance is 3.87 Å.", "Formation energy: −0.593 eV per atom, from hcp Y (space group P6_3/mmc), ferromagnetic fcc Ni (space group Fm-3m) and fcc Al (space group Fm-3m).", "Magnetism: no moments. No lower state came from starting with parallel or opposed spins.", "Band gap (RPBE): none, so it is a metal. The density of states at the Fermi level, averaged over about 0.1 eV, is 0.84 per eV per atom."]}, "run_times": {"this_calculation": ["RPBE single point, 12 runs: from 6 s (9 atoms, 225 k-points, light settings) to 23 s (18 atoms, 5×5×5 k-mesh, spin-polarised, light settings) on 4 vCPUs (AMD EPYC), summing to 2.2 min.", "RPBE single point (18 atoms, 162 k-points, spin-polarised, light settings): 28 s on 16 vCPUs (Intel Xeon).", "RPBE relaxation, 2 runs (9 atoms): 19 s (637 k-points, 5 steps) and 20 s (270 k-points, 6 steps) on 4 vCPUs (AMD EPYC).", "RPBE single point with band energies (9 atoms, 360 k-points, bands at 144 k-points): 12 s on 4 vCPUs (AMD EPYC).", "Together these used 20 vCPU-minutes."]}}